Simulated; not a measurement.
{"formula": "SmRu4Sn6", "space_group": "I-42m", "property": "Bader charges", "method": {"name": "r²SCAN, with Bader's analysis of the density", "program": "our DFT code", "known_error": "In our tests on ten compounds of lanthanides with 4f in the core, our DFT code's charge on the lanthanide was 0.03 to 0.08 e higher than VASP's, and no other element's differed by more."}, "notes": ["A Bader charge is not an oxidation state: in a salt it's usually smaller, and in an alloy it also counts how the atoms share the space.", "Our own script averages the atoms' charges, and gives any maximum of the density on a bond between two like atoms of a non-metal or metalloid to those atoms.", "Electrons between the atoms, as in an electride, count as an atom's unless the density has a maximum there.", "The values leave out spin–orbit coupling.", "The remaining notes are on the crystal's structure and ground state.", "Sm is calculated as trivalent, with its 4f electrons held in the core, so their moment and levels are left out. Its PAW file is pslibrary's, regenerated with an added f projector that was set by agreement with VASP.", "The ground state's values with spin–orbit coupling are our DFT code's without it, plus the changes that VASP finds in r²SCAN, since our DFT code can't add it with our PAW files that hold 4f electrons in the core."], "values": {"mean_charges_e": {"Sm": 1.59, "Ru": -0.81, "Sn": 0.27}, "mean_basin_volumes_Å3": {"Sm": 19.9, "Ru": 19.7, "Sn": 22.3}}, "structure": {"cell": {"a": 6.886, "c": 9.797}, "sites": [["Sm", "2a", 0, 0, 0], ["Ru", "8i", 0.1728, 0.1728, 0.4219], ["Sn", "4c", 0, 0.5, 0], ["Sn", "8i", 0.1759, 0.1759, 0.7053]], "relaxed_in": "r²SCAN", "starting_structure": "a calculated one from the Materials Project"}, "ground_state": {"method": "r²SCAN", "program": "our DFT code", "energy_above_hull_meV_per_atom": 0, "magnetic_order_without_4f_moments": "none"}, "run_times": {"this_property": ["Our DFT code, r²SCAN single point with Bader charges (11 atoms, 7×7×7 k-mesh): 75 s on 4 vCPUs (AMD EPYC)."]}}